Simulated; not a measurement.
{"subject": "A step of wet etching: the Si–Si bond of SiF–Si across the dimer of a nine-atom cage cut from Si(100) and capped with H, attacked in water by H₂O₂, as an oxidant, with 3 further water molecules", "context": "The cluster is a free molecule that stands for one site of silicon, with no lattice to hold it. The etchant is met in peroxide baths. Clusters and etchants are crossed systematically, so this needn't be a workable etch, and one step's rate isn't a film's etch rate.", "cluster_smiles": "F[Si:1]12[SiH2][SiH]3[SiH2][SiH]([SiH2]1)[SiH2][SiH:2]2[SiH2]3", "etchant_smiles": "[OH:3][OH:4]", "numbered_atoms": "1 is the centre, 2 leaves it, and 3 or an atom like it attacks, and parts from 4. Protons on N, O, S and halogens are free to move, so the names are of the starting forms.", "total_charge": 0, "method": {"search": "A learned potential (OrbMol-v2), with a correction for the solvent that we fitted to DFT, searched at random for the complexes, intermediates and saddles, with protons passing directly or by way of the other molecules. It kept only paths on which the named etchant breaks the named bond, though a water may bind the centre too, and which leave the cluster's other bonds whole. So an attack by another of the molecules, on another bond or on a capping group may be faster. Most of that search ran on a quicker network that we taught to copy the potential, which then refined the lowest. All structures are closed shells, so no path by way of radicals, or of the solid's own electrons and holes, was searched.", "structures_and_vibrations": "B3LYP-D4 in PySCF, in a C-PCM continuum of water with SMD's radii (but at least 2 Å for metals), then converged the lowest candidates, followed each saddle downhill to both its ends by relaxations in short steps, and gave the vibrations, by differences of its forces. Its basis is def2-SVP on H to F, and def2-TZVP on heavier atoms without the main groups' f functions, with diffuse functions on N, chalcogens and halogens. Every structure, vibration and energy here is from DFT or beyond. ", "energies": "Final energies are single points by PySCF, in the def2-TZVPD basis with density fitting, in SMD's continuum of water at 25 °C, with SMD18's radii for Br and I and at least 2 Å for each metal. Elements past Kr have def2's scalar-relativistic core potentials, and there is no other relativity, no spin–orbit coupling and no counterpoise correction. The second continuum is C-PCM, with 1.2 times the van der Waals radii (1.32 Å for H, and at least 2.4 Å for metals) and no surface tensions. The values in a vacuum are on the same structures. There most ions with two or more negative charges don't bind their last electrons, which only the basis holds in. CCSD(T) is a composite estimate of its basis limit in a vacuum, with ωB97M-V's solvation energy added: Hartree–Fock in quadruple zeta, MP2's correlation extrapolated from triple and quadruple zeta (both by PySCF), and Psi4's DLPNO-CCSD(T) less its local MP2 in triple zeta, with its normal cut-offs, but for a tight one on pairs and looser ones on triples. The bases are jun-cc-pV(n+d)Z for H, B to F and Al to Cl, cc-pwCVnZ for the d block, and aug-cc-pwCVnZ less its highest diffuse shell for the heavier p block, with core potentials from Cu on. The d block's outer cores and the heavier p block's d shells are correlated, and other cores are frozen. On 14 small reactions of ours, the local approximation was 0.014 eV (0.6% of their mean size) from canonical CCSD(T) on average, and at most 0.04 eV (3%), and bound every complex a little too weakly.", "charges_and_bond_orders": "Charges, Wiberg's bond orders (both in intrinsic atomic orbitals) and frontier levels are ωB97M-V's in SMD. Atoms are numbered by their lines in that point's own structure, and angles are in degrees.", "free_energies": "A free energy adds to each method's energy the zero-point and thermal terms of a rigid rotor and harmonic oscillator, with Grimme's free-rotor entropy for soft modes, at 1 mol/L. Each state is the lowest arrangement that was found for it, with no symmetry number or entropy of conformers, so values are for one bond. Changes of conformer and of hydrogen bonds, the moves of protons away from an intermediate's centre or within the reactants' and products' complexes, and a metal's uptake of water are all taken to be fast.", "barriers_and_rates": "The barrier is the largest rise in free energy along the path, from the separate reactants, their complex, or any intermediate that is reached before that rise's top. B3LYP-D4, with estimated thermal terms, judges which minima off the path are so reached. But where such a minimum seemed deep enough to raise the barrier, and its way in lay within about 30 kJ/mol of that top, ωB97M-V at 25 °C settles it for all methods. Every method's barrier is along the path that is lowest by ωB97M-V, which needn't be its own lowest. Rates are Eyring's, with no tunnelling or recrossing. The continuum is that of pure water at 25 °C at every temperature, which is a rough stand-in for a hot or concentrated bath, and its own entropy is counted in the energy. Bringing molecules together costs a gas's entropy here, so a barrier from the separate reactants probably grows too fast with temperature, by roughly 15 kJ/mol in 100 K, and these rates give no reliable activation energy."}, "known_errors": "These calculations missed their check against measurements, in every method. On 31 measured rates of molecules in water, ωB97M-V's barriers are 13 kJ/mol (17%) off on average, which is over a hundredfold in rate. It orders 49 of 53 clearly different pairs of molecules' rates rightly, but its differences are about as far off as the measured ones are large. Against 19 etch rates of Si, Ge and their compounds, each taken as one site's barrier, it's 27 kJ/mol (30%) off, and orders only 16 of 21 clear pairs rightly, so it doesn't predict selectivities. Its 22 activation energies are 30 kJ/mol (51%) too low on average. No molecule tested an oxidation, fluoride's attack on Si, or any bond of Si or Ge but Si–O, and nothing tested HfO₂, ZrO₂, a low-k film or any III–V compound but AlN. For Si–Si and Si–H bonds, ωB97M-V's barriers are 4 kJ/mol (5%) off on average against five etch rates of silicon, in baths with no oxidant. In our oxidations by peroxides, ωB97M-V is on average 14 kJ/mol (about 12% of the barrier) above CCSD(T) at 100 highest saddles whose O–O is over 1.7 Å, by up to 49, but on average level with it at 292 shorter ones. So a barrier with a long O–O is probably too high, and its choice between two mechanisms with unlike O–O lengths is unreliable. The products' complex is the lowest oxidised form that was found, which may lie further steps beyond the last saddle. In our own tests, three new searches in place of the one, with an earlier and less thorough way of following them up, moved 102 barriers by 4 kJ/mol (6%) on average, 13 of them by over 10, and by at most 26. Converging and vibrating the structures again in a triple-zeta basis on every atom moved 21 smaller cases' barriers by 1.2 kJ/mol (1.4%) on average, and by at most 4. The forces leave out the grid's response. Adding it, on a finer grid, moved 34 structures' free energies by 0.3 kJ/mol on average (0.4% of a typical barrier), and by at most 3.", "separate_reactants": {"about": "The zero of every level is the cluster alone at 1 mol/L, and the etchant together with its waters at 1 mol/L, each in the continuum.", "cluster": {"centre": "Si2", "centre's_charge": 0.6, "centre's_neighbours": [{"atoms": "Si2–Si8", "group": "SiH(Si)(Si), which leaves", "length_ang": 2.38, "bond_order": 0.94, "charge": 0.01}, {"atoms": "Si2–F1", "group": "F", "length_ang": 1.648, "bond_order": 0.6, "charge": -0.58, "hydrogen_bonds_accepted": 0, "angle_from_the_leaving_atom": 112}, {"atoms": "Si2–Si3", "group": "SiH₂(Si)", "length_ang": 2.354, "bond_order": 0.96, "charge": 0.2, "angle_from_the_leaving_atom": 106}, {"atoms": "Si2–Si10", "group": "SiH₂(Si)", "length_ang": 2.354, "bond_order": 0.96, "charge": 0.2, "angle_from_the_leaving_atom": 106}], "highest_filled_eV": -8.915, "lowest_empty_eV": -0.143}, "etchant_with_its_waters": {"molecules": "H₂O₂ + 3 H₂O", "highest_filled_eV": -10.452}}, "mechanism": "oxidation in several steps", "lowest_path_found": [{"point": "the reactants' complex", "molecules": "Si₉H₁₃F + H₂O₂ + 3 H₂O", "free_energy_at_25_C_kJ_per_mol": {"ωB97M-V": 29.8, "PBE0-D3(BJ)": 30.6, "r²SCAN-D4": 29.4, "LC-ωPBE-D3(BJ)": 32.3, "ωB97M-V in C-PCM": 33.7}, "energy_without_thermal_terms_by_ωB97M-V_kJ_per_mol": -25.2, "centre": "Si2", "centre's_charge": 0.57, "centre's_neighbours": [{"atoms": "Si2–Si9", "group": "SiH(Si)(Si), which leaves", "length_ang": 2.377, "bond_order": 0.95, "charge": 0.01}, {"atoms": "Si2–F1", "group": "F", "length_ang": 1.659, "bond_order": 0.59, "charge": -0.56, "hydrogen_bonds_accepted": 1, "angle_from_the_leaving_atom": 112}, {"atoms": "Si2–Si3", "group": "SiH₂(Si)", "length_ang": 2.353, "bond_order": 0.96, "charge": 0.21, "angle_from_the_leaving_atom": 107}, {"atoms": "Si2–Si7", "group": "SiH₂(Si)", "length_ang": 2.353, "bond_order": 0.96, "charge": 0.21, "angle_from_the_leaving_atom": 106}]}, {"point": "saddle 1", "what": "Between the two ends of its descents, Si2–O11 forms and H29 moves from O11 to O14.", "unstable_mode_per_cm": "499i", "that_mode_mostly_changes": ["O11–H29", "O14–H29"], "free_energy_at_25_C_kJ_per_mol": {"ωB97M-V": 62.6, "PBE0-D3(BJ)": 61.8, "r²SCAN-D4": 49.9, "LC-ωPBE-D3(BJ)": 67.7, "ωB97M-V in C-PCM": 67.9}, "energy_without_thermal_terms_by_ωB97M-V_kJ_per_mol": 16.9, "note": "By ωB97M-V, with the thermal terms, it lies under a neighbouring minimum, and so is no barrier from that side.", "centre": "Si2", "centre's_charge": 0.71, "centre's_neighbours": [{"atoms": "Si2–Si9", "group": "SiH(Si)(Si), which leaves", "length_ang": 2.394, "bond_order": 0.9, "charge": -0.01}, {"atoms": "Si2–F1", "group": "F", "length_ang": 1.685, "bond_order": 0.54, "charge": -0.58, "hydrogen_bonds_accepted": 1, "angle_from_the_leaving_atom": 125}, {"atoms": "Si2–Si3", "group": "SiH₂(Si)", "length_ang": 2.36, "bond_order": 0.93, "charge": 0.19, "angle_from_the_leaving_atom": 108}, {"atoms": "Si2–Si7", "group": "SiH₂(Si)", "length_ang": 2.432, "bond_order": 0.84, "charge": 0.1, "angle_from_the_leaving_atom": 98}, {"atoms": "Si2–O11", "group": "O(O)", "length_ang": 2.025, "bond_order": 0.32, "charge": -0.46, "hydrogen_bonds_accepted": 1, "angle_from_the_leaving_atom": 83}], "other_changing_bonds": [{"atoms": "O11–H29", "length_ang": 1.246, "bond_order": 0.38}, {"atoms": "O14–H29", "length_ang": 1.174, "bond_order": 0.46}]}, {"point": "intermediate 1", "what": "an adduct", "molecules": "Si₉H₁₄O₂F⁻ + H₃O⁺ + 2 H₂O", "free_energy_at_25_C_kJ_per_mol": {"ωB97M-V": 71.0, "PBE0-D3(BJ)": 64.3, "r²SCAN-D4": 47.8, "LC-ωPBE-D3(BJ)": 81.6, "ωB97M-V in C-PCM": 82.4}, "energy_without_thermal_terms_by_ωB97M-V_kJ_per_mol": 12.9, "centre": "Si2", "centre's_charge": 0.77, "centre's_neighbours": [{"atoms": "Si2–Si9", "group": "SiH(Si)(Si), which leaves", "length_ang": 2.53, "bond_order": 0.73, "charge": -0.09}, {"atoms": "Si2–F1", "group": "F", "length_ang": 1.777, "bond_order": 0.4, "charge": -0.63, "hydrogen_bonds_accepted": 1, "angle_from_the_leaving_atom": 166}, {"atoms": "Si2–Si3", "group": "SiH₂(Si)", "length_ang": 2.369, "bond_order": 0.91, "charge": 0.17, "angle_from_the_leaving_atom": 96}, {"atoms": "Si2–Si7", "group": "SiH₂(Si)", "length_ang": 2.36, "bond_order": 0.93, "charge": 0.17, "angle_from_the_leaving_atom": 96}, {"atoms": "Si2–O11", "group": "O(O)", "length_ang": 1.773, "bond_order": 0.59, "charge": -0.51, "hydrogen_bonds_accepted": 1, "angle_from_the_leaving_atom": 79}]}, {"point": "saddle 2", "what": "Between the two ends of its descents, Si9–O11 forms, Si2–Si9 breaks, O11–O12 breaks, H31 moves from O13 to O12 and H33 moves from O14 to O13.", "unstable_mode_per_cm": "387i", "that_mode_mostly_changes": ["O11–O12", "Si9–O11"], "free_energy_at_25_C_kJ_per_mol": {"ωB97M-V": 85.9, "PBE0-D3(BJ)": 71.6, "r²SCAN-D4": 40.6, "LC-ωPBE-D3(BJ)": 105.5, "ωB97M-V in C-PCM": 96.9}, "energy_without_thermal_terms_by_ωB97M-V_kJ_per_mol": 28.3, "centre": "Si2", "centre's_charge": 0.82, "centre's_neighbours": [{"atoms": "Si2–Si9", "group": "SiH(Si)(Si), which leaves", "length_ang": 2.593, "bond_order": 0.63, "charge": -0.07}, {"atoms": "Si2–F1", "group": "F", "length_ang": 1.743, "bond_order": 0.44, "charge": -0.62, "hydrogen_bonds_accepted": 1, "angle_from_the_leaving_atom": 163}, {"atoms": "Si2–Si3", "group": "SiH₂(Si)", "length_ang": 2.366, "bond_order": 0.91, "charge": 0.17, "angle_from_the_leaving_atom": 96}, {"atoms": "Si2–Si7", "group": "SiH₂(Si)", "length_ang": 2.36, "bond_order": 0.93, "charge": 0.17, "angle_from_the_leaving_atom": 96}, {"atoms": "Si2–O11", "group": "O(O)", "length_ang": 1.741, "bond_order": 0.63, "charge": -0.53, "hydrogen_bonds_accepted": 1, "angle_from_the_leaving_atom": 73}], "other_changing_bonds": [{"atoms": "Si9–O11", "length_ang": 2.653, "bond_order": 0.12}, {"atoms": "O11–O12", "length_ang": 1.613, "bond_order": 0.83}, {"atoms": "O13–H33", "length_ang": 1.539, "bond_order": 0.19}, {"atoms": "O14–H33", "length_ang": 1.03, "bond_order": 0.64}]}, {"point": "the products' complex", "molecules": "Si₉H₁₅O₂F + 3 H₂O", "free_energy_at_25_C_kJ_per_mol": {"ωB97M-V": -481.7, "PBE0-D3(BJ)": -461.7, "r²SCAN-D4": -479.3, "LC-ωPBE-D3(BJ)": -473.5, "ωB97M-V in C-PCM": -482.0}, "energy_without_thermal_terms_by_ωB97M-V_kJ_per_mol": -540.6, "centre": "Si2", "centre's_charge": 1.14, "centre's_neighbours": [{"atoms": "Si2–Si9", "group": "SiH(O)(Si)(Si), which leaves", "length_ang": 4.866, "bond_order": 0, "charge": 0.7}, {"atoms": "Si2–F1", "group": "F", "length_ang": 1.647, "bond_order": 0.59, "charge": -0.6, "hydrogen_bonds_accepted": 0}, {"atoms": "Si2–Si3", "group": "SiH₂(Si)", "length_ang": 2.361, "bond_order": 0.94, "charge": 0.17}, {"atoms": "Si2–Si7", "group": "SiH₂(Si)", "length_ang": 2.373, "bond_order": 0.92, "charge": 0.15}, {"atoms": "Si2–O13", "group": "OH", "length_ang": 1.641, "bond_order": 0.81, "charge": -0.89, "hydrogen_bonds_accepted": 1}]}], "barrier": {"at_25_C_kJ_per_mol": {"ωB97M-V": 85.9, "PBE0-D3(BJ)": 71.6, "r²SCAN-D4": 49.9, "LC-ωPBE-D3(BJ)": 105.5, "ωB97M-V in C-PCM": 96.9}, "range_over_the_methods_kJ_per_mol": 55.6, "that_range_as_percent_of_ωB97M-V's_barrier": 65, "by_ωB97M-V_it_runs": "from the separate reactants to saddle 2", "its_parts_by_ωB97M-V_kJ_per_mol": {"energy_in_a_vacuum": 4.4, "the_continuum": 23.9, "zero_point_energy": 1.0, "thermal_enthalpy": -1.6, "minus_T_times_entropy": 58.1}, "the_same_rise_by_the_structures'_B3LYP-D4_kJ_per_mol": 80.0}, "rates": [{"celsius": 25, "barrier_by_ωB97M-V_kJ_per_mol": 85.9, "log10_of_the_rate_per_second_with_1_mol_per_L_of_etchant": {"ωB97M-V": -2.3, "PBE0-D3(BJ)": 0.3, "r²SCAN-D4": 4.1, "LC-ωPBE-D3(BJ)": -5.7, "ωB97M-V in C-PCM": -4.2}, "log10_of_the_dilute_rate_constant_from_the_separate_reactants_by_ωB97M-V_L_per_mol_s": -2.3}, {"celsius": 80, "barrier_by_ωB97M-V_kJ_per_mol": 97.2, "log10_of_the_rate_per_second_with_1_mol_per_L_of_etchant": {"ωB97M-V": -1.5, "PBE0-D3(BJ)": 0.6, "r²SCAN-D4": 4.0, "LC-ωPBE-D3(BJ)": -4.4, "ωB97M-V in C-PCM": -3.1}}], "net_reaction": {"about": "That bond's reaction with the neutral reagent, between separate molecules in the continuum with no explicit water, each at 1 mol/L but for water, which is pure. The path's own products may differ from these, as by taking up water. Against eight measured equilibria, ωB97M-V's net reactions are 28 kJ/mol (109%) too favourable for the four in which HF replaces a borate's OH, and 6 (47%) off on average for the rest.", "smiles": "F[Si]12[SiH2][SiH]3[SiH2][SiH]([SiH2][SiH]1[SiH2]3)[SiH2]2 + OO >> F[Si]12O[SiH]3[SiH2][SiH]([SiH2][SiH]([SiH2]3)[SiH2]1)[SiH2]2 + O", "free_energy_at_25_C_kJ_per_mol": {"ωB97M-V": -506.6, "PBE0-D3(BJ)": -481.2, "r²SCAN-D4": -497.1, "LC-ωPBE-D3(BJ)": -498.6, "CCSD(T)": -512.7, "ωB97M-V in C-PCM": -508.6}, "energy_without_thermal_terms_by_ωB97M-V_kJ_per_mol": -523.1}, "starts_in_the_search": 6288, "series": ["A bond across the dimer of a nine-atom cage cut from Si(100) and capped with H, in which what changes is the centre's groups", "Si–Si bonds of a centre with F in cages cut from silicon, in which what changes is the site", "SiF–Si across the dimer of a nine-atom cage cut from Si(100) and capped with H with each etchant"], "structures_ang": {"the separate cluster": ["F -3.486 -0.109 1.124", "Si -1.876 0.014 0.792", "Si -1.090 2.230 0.892", "Si 0.781 2.036 -0.520", "Si 2.333 0.536 0.418", "Si 1.352 -1.550 0.894", "Si 0.312 -2.392 -1.038", "Si -1.350 -0.764 -1.395", "Si -0.238 1.053 -2.395", "Si -0.539 -1.249 2.261", "H -2.074 3.180 0.304", "H -0.768 2.658 2.279", "H 1.432 3.346 -0.802", "H 3.463 0.340 -0.533", "H 2.888 1.119 1.672", "H 2.357 -2.471 1.492", "H 1.226 -2.518 -2.205", "H -0.282 -3.726 -0.752", "H -2.542 -1.249 -2.143", "H -1.198 2.011 -3.009", "H 0.725 0.611 -3.438", "H -0.264 -0.537 3.537", "H -1.161 -2.568 2.563"], "the reactants' complex": ["F 1.973 0.174 -1.689", "Si 1.123 1.000 -0.529", "Si -0.581 2.352 -1.425", "Si -1.980 2.461 0.464", "Si -0.844 3.582 2.195", "Si 1.221 2.567 2.687", "Si 2.518 2.417 0.730", "Si 0.911 0.277 3.111", "Si 0.088 -0.463 1.032", "Si -2.174 0.187 1.027", "O -1.480 -1.345 -2.212", "O -1.064 -1.921 -3.469", "O 1.529 -2.384 -2.760", "O 0.828 -4.258 -0.839", "O -1.817 -3.566 -0.737", "H -1.274 1.709 -2.571", "H -0.062 3.679 -1.852", "H -3.281 3.131 0.185", "H -1.693 3.580 3.419", "H -0.614 5.000 1.801", "H 1.912 3.300 3.785", "H 3.821 1.764 1.032", "H 2.769 3.717 0.054", "H 2.220 -0.352 3.439", "H -0.040 -0.003 4.220", "H 0.342 -1.899 0.752", "H -2.982 -0.538 0.013", "H -2.795 -0.020 2.363", "H -0.100 -2.094 -3.313", "H -2.326 -4.254 -1.190", "H 2.183 -2.633 -3.432", "H 1.834 -1.530 -2.401", "H 1.233 -3.997 0.002", "H 1.158 -3.597 -1.492", "H -1.676 -2.153 -1.660", "H -0.880 -3.890 -0.741"], "saddle 1": ["F -1.466 -2.017 -0.976", "Si -1.093 -0.482 -0.388", "Si -2.274 1.486 -0.935", "Si -1.150 3.073 0.396", "Si -1.724 2.755 2.652", "Si -1.348 0.524 3.279", "Si -2.277 -0.933 1.688", "Si 0.905 0.004 2.895", "Si 1.015 0.152 0.553", "Si 1.093 2.455 0.084", "O -0.078 -0.321 -2.133", "O -0.919 -0.518 -3.303", "O 4.071 -1.075 -2.094", "O 1.628 -1.957 -2.642", "O 0.674 -3.868 -1.072", "H -2.193 1.917 -2.359", "H -3.716 1.404 -0.569", "H -1.442 4.478 -0.014", "H -3.161 3.100 2.846", "H -0.930 3.680 3.511", "H -1.771 0.306 4.693", "H -2.036 -2.318 2.205", "H -3.762 -0.781 1.611", "H 1.196 -1.379 3.370", "H 1.882 0.921 3.544", "H 2.189 -0.570 -0.009", "H 2.031 3.204 0.967", "H 1.499 2.703 -1.328", "H 0.835 -1.136 -2.367", "H -0.852 0.350 -3.741", "H 4.165 -0.866 -1.151", "H 4.769 -1.724 -2.276", "H 2.551 -1.652 -2.397", "H 1.393 -2.748 -2.075", "H -0.200 -3.445 -0.973", "H 0.497 -4.723 -1.494"], "intermediate 1": ["F -2.461 -1.297 -0.839", "Si -1.195 -0.161 -0.328", "Si -0.500 -1.669 1.362", "Si 0.671 -0.418 2.966", "Si -0.716 1.260 3.854", "Si -1.580 2.655 2.171", "Si -2.740 1.371 0.587", "Si 0.135 3.400 0.761", "Si 0.830 1.348 -0.157", "Si 2.252 0.556 1.542", "O -0.713 -0.046 -2.031", "O -1.596 -0.634 -3.091", "O 0.057 -2.278 -4.625", "O 1.529 -1.029 -2.958", "O 2.629 -2.503 -1.183", "H -1.631 -2.448 1.947", "H 0.450 -2.683 0.805", "H 1.234 -1.250 4.068", "H -1.842 0.638 4.610", "H 0.061 2.078 4.829", "H -2.412 3.734 2.779", "H -3.936 0.686 1.155", "H -3.237 2.293 -0.478", "H -0.455 4.313 -0.261", "H 1.220 4.151 1.455", "H 1.639 1.609 -1.387", "H 3.191 -0.500 1.062", "H 3.078 1.617 2.188", "H 0.735 -0.575 -2.524", "H -2.229 -1.141 -2.533", "H -0.698 -1.829 -4.179", "H -0.066 -3.226 -4.457", "H 1.095 -1.631 -3.666", "H 1.975 -1.622 -2.243", "H 3.272 -1.993 -0.663", "H 1.955 -2.777 -0.538"], "saddle 2": ["F -2.513 -1.276 -0.878", "Si -1.277 -0.179 -0.325", "Si -0.526 -1.669 1.353", "Si 0.703 -0.417 2.910", "Si -0.662 1.255 3.841", "Si -1.588 2.647 2.188", "Si -2.782 1.371 0.625", "Si 0.076 3.413 0.732", "Si 0.791 1.382 -0.217", "Si 2.243 0.562 1.445", "O -0.683 0.016 -1.950", "O -1.545 -0.612 -3.160", "O 0.158 -2.190 -4.609", "O 1.559 -1.044 -2.826", "O 2.603 -2.634 -1.116", "H -1.662 -2.408 1.977", "H 0.377 -2.709 0.772", "H 1.301 -1.249 3.993", "H -1.758 0.626 4.633", "H 0.144 2.080 4.787", "H -2.410 3.717 2.822", "H -3.962 0.675 1.216", "H -3.301 2.292 -0.428", "H -0.550 4.317 -0.276", "H 1.176 4.172 1.393", "H 1.582 1.674 -1.450", "H 3.170 -0.488 0.931", "H 3.082 1.621 2.075", "H 0.760 -0.590 -2.408", "H -2.200 -1.115 -2.631", "H -0.606 -1.735 -4.172", "H 0.008 -3.140 -4.478", "H 1.145 -1.606 -3.583", "H 1.972 -1.679 -2.128", "H 3.255 -2.159 -0.575", "H 1.921 -2.921 -0.484"], "the products' complex": ["F -2.525 -2.191 2.200", "Si -1.666 -1.181 1.223", "Si -1.739 0.921 2.296", "Si 0.265 2.139 2.198", "Si 2.029 0.723 2.824", "Si 2.343 -0.933 1.190", "Si 0.423 -2.276 0.966", "Si 2.978 0.117 -0.811", "Si 1.264 1.529 -1.561", "Si 0.664 3.094 0.090", "O 0.126 -1.933 -3.092", "O -0.010 0.529 -1.945", "O -2.503 -1.055 -0.182", "O -2.545 1.251 -1.652", "O -2.201 -2.856 -2.053", "H -2.040 0.661 3.732", "H -2.868 1.706 1.722", "H 0.147 3.246 3.193", "H 3.284 1.511 2.971", "H 1.720 0.099 4.141", "H 3.447 -1.838 1.624", "H 0.444 -2.990 -0.339", "H 0.485 -3.305 2.044", "H 4.206 0.923 -0.560", "H 3.297 -0.903 -1.849", "H 1.707 2.282 -2.772", "H -0.535 3.866 -0.343", "H 1.798 4.053 0.227", "H 0.844 -2.404 -2.643", "H 0.119 -1.034 -2.680", "H -0.946 0.872 -1.880", "H -2.413 -1.761 -0.900", "H -2.652 2.029 -1.083", "H -2.700 0.476 -1.063", "H -1.358 -2.573 -2.498", "H -2.888 -2.794 -2.735"]}, "run_times": ["search by a learned potential (OrbMol-v2) plus a model of solvation (36 atoms): 1,176 s on 32 vCPUs (Intel Xeon).", "convergence of saddles, with the descents to their ends, by B3LYP-D4 in C-PCM water, in PySCF, 2 runs (36 atoms): 1,821 to 2,203 s each on 16 vCPUs (AMD EPYC, Intel Xeon).", "relaxation of the lowest candidates by B3LYP-D4 in C-PCM water, in PySCF, 6 runs (23 to 36 atoms): 75 to 1,246 s each on 16 vCPUs (AMD EPYC).", "vibrations by B3LYP-D4 in C-PCM water, in PySCF, 12 runs (23 to 36 atoms): 450 to 1,681 s each on 32 vCPUs (AMD EPYC, Intel Xeon).", "search by a learned potential (OrbMol-v2) plus a model of solvation, 3 runs (13 to 24 atoms): 33 to 121 s each on 16 vCPUs (AMD EPYC).", "relaxation of the lowest candidates by B3LYP-D4 in C-PCM water, in PySCF, 3 runs (3 to 13 atoms): 17 to 130 s each on 4 vCPUs (AMD EPYC).", "vibrations by B3LYP-D4 in C-PCM water, in PySCF, 3 runs (3 to 13 atoms): 7 to 184 s each on 4 vCPUs (AMD EPYC, Intel Xeon).", "search by a learned potential (OrbMol-v2) plus a model of solvation, 2 runs (3 to 4 atoms): 10 to 60 s each on 4 vCPUs (AMD EPYC).", "def2-TZVPD single points in PySCF, in four functionals in SMD water, and in ωB97M-V also in C-PCM and a vacuum, 5 runs (36 atoms): 1,178 to 2,124 s each on 8 vCPUs (AMD EPYC).", "def2-TZVPD single points in PySCF, in four functionals in SMD water, and in ωB97M-V also in C-PCM and a vacuum, 5 runs (3 to 24 atoms): 18 to 971 s each on 4 vCPUs (AMD EPYC, Intel Xeon)."]}